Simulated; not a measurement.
{"formula": "PtS2", "space_group": "R-3m", "property": "quasiparticle band gap", "method": {"name": "G₀W₀ from r²SCAN, without phonons or spin–orbit coupling, but for the values that name the coupling", "program": "dft", "known_error": "In our tests on nine compounds of Fe, Co, Ni, Ru or Pt without moments, whose gaps are under 3 eV, G₀W₀ from r²SCAN missed the measured gap by 0.25 eV on average, and was usually too wide."}, "notes": ["For the gap with spin–orbit coupling, each band edge is moved as the coupling moves it in r²SCAN.", "The DFT code gives the quasiparticle levels, and our own scripts extrapolate them in plane waves and k-points and interpolate them onto a denser mesh of k-points.", "Coordinates of k are in the reciprocal axes of the conventional cell."], "values": {"band_gap_eV": 2.12, "gap_type": "indirect", "valence_top_at": "near k = (0.12, 0.13, 0)", "conduction_bottom_at": "near k = (0, 0.25, 0.98)", "least_direct_gap_eV": 2.27, "least_direct_gap_at": "near k = (0, 0.24, 0.83)", "numerical_error_eV": 0.07, "quasiparticle_weight_at_valence_top": 0.74, "quasiparticle_weight_at_conduction_bottom": 0.76, "gap_between_the_same_states_in_r²SCAN_eV": 1.53, "gap_between_the_same_states_with_bare_exchange_eV": 6.9, "band_gap_with_spin_orbit_eV": 2.14, "least_direct_gap_with_spin_orbit_eV": 2.27}, "measured": ["Measured on PtS2 (P-3m1): band gap 0.7 eV (powder, quoted from Hulliger).", "Measured on PtS2 (P-3m1): band gap 0.95 eV.", "Measured on PtS2 (P-3m1): band gap 0.95 eV (layer-type structure)."], "structure": {"cell": {"a": 3.523, "c": 18.561}, "sites": [["Pt", "3a", 0, 0, 0], ["S", "6c", 0, 0, 0.4005]], "relaxed_in": "r²SCAN+rVV10", "starting_structure": "a calculated one from the Alexandria database"}, "ground_state": {"method": "r²SCAN+rVV10", "program": "dft", "energy_above_hull_meV_per_atom": 38, "band_gap_eV": 1.49, "band_gap_with_spin_orbit_eV": 1.52, "magnetic_order": "none"}, "notes_on_the_results": {"notes": ["G₀W₀ starts from r²SCAN without rVV10, whose gap on this structure is 1.53 eV.", "On 256 k-points, with the screening and the empty bands cut off at 100 eV, G₀W₀'s gap is an unconverged 2.20 eV. Extrapolating the mesh, from 128 and 256 points, changes that by 0.00 eV. Extrapolating the basis, by runs with harder PAW files and cutoffs of up to 400 eV on a coarser mesh, and by a remainder that is fitted to higher cutoffs in small cells, changes it by −0.08 eV. An edge lies between the mesh's points, where the correction is interpolated. The numerical error is about ±0.07 eV, mostly from the basis.", "Spin–orbit coupling changes r²SCAN's gap by under 0.02 eV.", "The remaining notes are on the crystal's structure and ground state.", "The crystal lies 38 meV per atom above another structure of this formula, a measured one (COD 1541044) in space group P-3m1."]}, "run_times": {"this_property": ["G₀W₀@r²SCAN quasiparticle energies with their ground state, 6 runs (3 atoms): from 6 s (16 k-points, 166 bands, 100 eV screening cutoff) to 34 s (16 k-points, 1,223 bands, 400 eV screening cutoff) on 4 vCPUs (Intel Xeon), summing to 1.8 min.", "r²SCAN+rVV10 single point with band energies, 2 runs (3 atoms, 196 k-points): 4 s (bands at 27 k-points) and 4 s (bands at 5 k-points) on 4 vCPUs (Intel Xeon).", "r²SCAN single point, 2 runs (3 atoms): 3 s (196 k-points) and 5 s (578 k-points) on 4 vCPUs (AMD EPYC).", "r²SCAN single point with band energies, 3 runs (3 atoms, 196 k-points): from 3 s (bands at 100 k-points) to 5 s (bands at 70 k-points) on 4 vCPUs (AMD EPYC), summing to 11 s.", "r²SCAN+SOC single point with band energies (3 atoms, 196 k-points, with a search for the band edges over many further k-points): 8 s on 4 vCPUs (Intel Xeon).", "r²SCAN single point with band energies (3 atoms, 196 k-points, bands at 5 k-points): 3 s on 4 vCPUs (Intel Xeon).", "Together these used 9.7 vCPU-minutes."]}}